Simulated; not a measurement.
{"formula": "AgCd2AlO4", "space_group": "I-42m", "property": "point defect", "of": {"defect": "interstitial H"}, "method": {"name": "HSE06 supercell at one k-point, with the atoms held where r²SCAN left them after a search in PBEsol, and corrected for its size", "program": "VASP 6.6.1, with our DFT code for the band gap and the permittivities, and pydefect 0.10.1 for the correction", "known_error": "Hydrogen's levels were 0.09 eV from measured ones on average in eight semiconductors."}, "notes": ["Charges from +1 to −1 were calculated, in a supercell of 64 atoms whose images lie 10.2 Å apart. There, at one mean-value k-point, away from Γ, VASP relaxed eleven defect structures with PBEsol, and then, with r²SCAN, the best at each charge that the defect held. A relaxation stops, often at its first step in the second functional, once it is predicted to gain under 4 meV more in the first or 8 meV in the second, and that gain is counted. One that runs out of steps may have up to 50 meV left. The size correction (after Kumagai and Oba) uses a static permittivity of 9.7 to 19.1 by axis.", "Only its likeliest places were calculated, so a lower one may have been missed. Only the nearest neighbours are listed, so longer bonds may be left out.", "A shallow level's depth isn't the hybrid's own, since the model takes its mass and permittivity from the study in r²SCAN.", "The remaining notes are on the crystal's structure and ground state.", "r²SCAN puts Cu's and Ag's filled d levels too high, so such a compound's gap is typically 0.8 to 1.5 eV too narrow, and can close."], "caution": "Some of these results are doubtful; see the notes after them.", "values": {"host_band_gap_eV": 1.36, "stable_charges": [1, 0], "transition_levels": [{"charges": "+1/0", "above_valence_band_eV": 1.34, "below_conduction_band_eV": 0.02, "kind": "shallow donor"}]}, "structure": {"cell": {"a": 5.116, "c": 8.756}, "sites": [["Ag", "2a", 0, 0, 0], ["Cd", "4d", 0, 0.5, 0.25], ["Al", "2b", 0, 0, 0.5], ["O", "8i", 0.2011, 0.2011, 0.3854]], "relaxed_in": "r²SCAN", "starting_structure": "a calculated one from the Alexandria database"}, "ground_state": {"method": "r²SCAN", "program": "our DFT code", "energy_above_hull_meV_per_atom": 93, "magnetic_order": "none"}, "notes_on_the_results": {"notes": ["VASP then ran HSE06 on two of the defect's structures and on the perfect cell, with the atoms held. Those are the states that were stable in r²SCAN or might become so, and the hybrid hasn't tested any other charge. The valence-band top is the perfect cell's highest level, moved by r²SCAN's step from its k-point to the true top, and the gap of 1.4 eV is HSE06's by our DFT code.", "As the Fermi level rises through the gap, the defect's charge goes from +1 to 0. (+1/0) is shallow: no deeper state of its electron was found, and a hydrogen-like model with a calculated band mass of 0.24 free-electron masses binds it by roughly 0.022 eV. No negative state was found to be stable in the gap.", "Counting from the valence-band top, the study from r²SCAN's energies, in the same gap, has (+1/0) shallow, about 0.022 eV from the conduction-band bottom by a hydrogen-like model.", "At a charge of +1, it has 1 O at 0.99 Å.", "In HSE06 some of the charge is in a band at a charge of 0, so that state is left out.", "These further numbers aren't settled. A state at a charge of 0 isn't counted, since some of the charge is in a band. If it is counted, then by HSE06's own states, at +1 and 0, (+1/0) lies 0.58 eV inside the conduction band. The energy of so spread an electron depends on the cell. At its one k-point, the perfect crystal's lowest empty level lies 0.80 eV above the conduction-band bottom, and the electron gains up to 0.14 eV by exchange with itself."]}, "run_times": {"this_property": ["Our DFT code, r²SCAN single point (8 atoms, 75 k-points): 6 s on 4 vCPUs (AMD EPYC).", "Our DFT code, HSE06 single point with band energies (8 atoms, 147 k-points, bands at 2 k-points): 8.9 min on 16 vCPUs (AMD EPYC).", "Our DFT code, r²SCAN single point with band energies (8 atoms, 6×6×6 k-mesh, bands at 4 k-points): 7 s on 4 vCPUs (AMD EPYC).", "Our DFT code, r²SCAN DFPT Γ-point phonons, permittivity and Born charges with their ground state (8 atoms, 300 k-points, 9×9×9 k-mesh for the density and further k-points of its own for the field's response): 67 s on 16 vCPUs (AMD EPYC).", "Our DFT code, r²SCAN DFPT Γ-point phonons with their ground state (8 atoms, 12×12×12 k-mesh): 79 s on 16 vCPUs (AMD EPYC).", "pydefect, finite-size charge corrections, 12 runs: 2 to 3 s each on 4 vCPUs (AMD EPYC), summing to 26 s.", "Its runs, timed or not, include those on the perfect crystal, and the semilocal search for the defect's structures."]}}